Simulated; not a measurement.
{"formula": "Zr5NbN6", "space_group": "C2/m", "property": "electric field gradients and quadrupole couplings", "method": {"name": "r²SCAN", "program": "dft", "known_error": "In our tests on 74 crystals, 83 quadrupole couplings of various elements lay typically 10% from the measured ones, and within 25% four times in five, though small ones can be far off."}, "caution": "Some of these results are doubtful; see the notes after them.", "values": {"sites": null}, "structure": {"cell": {"a": 5.585, "b": 9.675, "c": 5.572, "beta": 109.4}, "sites": [["Zr", "2a", 0, 0, 0], ["Zr", "4g", 0, 0.3366, 0], ["Zr", "4h", 0, 0.1656, 0.5], ["Nb", "2d", 0, 0.5, 0.5], ["N", "4i", 0.2473, 0, 0.7516], ["N", "8j", 0.248, 0.1688, 0.2486]], "relaxed_in": "r²SCAN", "starting_structure": "a calculated one from the Alexandria database"}, "ground_state": {"method": "r²SCAN", "program": "dft", "energy_above_hull_meV_per_atom": 44, "magnetic_order": "none"}, "notes_on_the_results": {"notes": ["The gradients are for atoms at rest. Vzz is the tensor's principal value of largest size, in 10²¹ V/m², and η its asymmetry. C_Q is the size of eQVzz/h, for ⁹³Nb, which has spin 9/2 and Q = −320 mb (Stone, IAEA, INDC(NDS)-0833, 2021). A site's number counts its element's sites in the structure's order. None is given as a value, since a gradient at Nb didn't settle.", "The gradient at Nb didn't settle, since its Vzz of about −0.61 changes by 0.32 on a coarser mesh of k-points.", "Vzz at other sites: Zr1 +0.75 (with η = 0.98, so of unsure sign), Zr2 +0.44, Zr3 −0.39, N1 +1.10, N2 +1.05. Vzz at Zr2 is unsure, since it changes much with the k-points.", "At another element's site that isn't called unsure, a coarser mesh of k-points may change the gradient by up to a quarter, or by 0.04 × 10²¹ V/m² where it is small."]}, "run_times": {"this_property": ["r²SCAN single point with electric field gradients, 2 runs (12 atoms): 10 s (600 k-points) and 21 s (1,440 k-points) on 16 vCPUs (AMD EPYC)."]}}